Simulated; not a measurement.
{"formula": "EuZrS3", "space_group": "Pnma", "property": "band gap", "method": {"name": "HSE06, without phonons or spin–orbit coupling", "program": "our DFT code", "known_error": "In our tests on three rock-salt chalcogenides of divalent europium, HSE06's gap was 1 to 1.5 eV narrower than the measured one, and we have no test on its other compounds."}, "notes": ["With divalent europium this gap depends on the code: VASP's is usually about 0.3 eV narrower than our DFT code's.", "HSE06 with spin–orbit coupling isn't set up here for magnets.", "Coordinates of k are in the reciprocal axes of the conventional cell.", "The remaining notes are on the crystal's structure and ground state.", "r²SCAN can make the volume of a compound of divalent Eu 5% too small.", "r²SCAN puts europium's filled 4f states too high, so the real gap may be much wider than r²SCAN's.", "r²SCAN can choose the wrong magnetic order, or give one to a crystal that really has none."], "caution": "The crystal's structure or ground state is in some doubt; see the notes after the results.", "structure": {"cell": {"a": 7.153, "b": 9.689, "c": 6.621}, "sites": [["Eu", "4c", 0.0924, 0.25, 0.4674], ["Zr", "4a", 0, 0, 0], ["S", "4c", 0.4733, 0.25, 0.6141], ["S", "8d", 0.192, 0.5571, 0.6837]], "relaxed_in": "r²SCAN", "starting_structure": "a calculated one from the Materials Project"}, "values": {"band_gap_eV": 0.95, "gap_type": "direct", "valence_top_at": "Γ", "conduction_bottom_at": "Γ", "least_direct_gap_eV": 0.95, "band_gap_with_spin_orbit_eV": null}, "measured": ["Measured: optical gap 1.09 eV (at an unstated temperature, by ultraviolet-visible-near-infrared spectroscopy)."], "ground_state": {"method": "r²SCAN", "program": "our DFT code", "energy_above_hull_meV_per_atom": 0, "band_gap_eV": 0.06, "magnetic_order": "antiferromagnetic", "kind_of_order_is_decided_in_this_method": false}, "notes_on_the_results": {"notes": ["The valence bands are as high at the zone-boundary point k = (0, 0, 0.5), to within 0.01 eV.", "The remaining notes are on the crystal's structure and ground state.", "The magnetic order is undecided, since the lowest states are too close to rank with confidence."]}, "run_times": {"this_property": ["Our DFT code, HSE06 single point with band energies, 2 runs (20 atoms, 24 k-points, spin-polarised): 2.2 min (bands at 6 k-points) and 2.5 min (bands at 5 k-points) on 16 vCPUs (AMD EPYC).", "Our DFT code, PBEsol+U single point (20 atoms, 8 k-points, spin-polarised): 9 s on 4 vCPUs (AMD EPYC).", "Our DFT code, HSE06 single point (20 atoms, 24 k-points, spin-polarised): 8.2 min on 16 vCPUs (AMD EPYC).", "Together these used 3.5 vCPU-hours."]}}